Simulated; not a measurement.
{"formula": "Ca5ZnO6", "space_group": "C2/m", "property": "large polarons", "method": {"name": "r²SCAN, by Fröhlich's model and Feynman's solution of it, from the band masses, the Born charges and the vibrations at Γ", "program": "dft", "known_error": "In our tests on six simple semiconductors and halides, the electrons' coupling lay within 20% of the value that follows from measurements in five (listed by Devreese, arXiv:cond-mat/0004497) and was half of it in CuCl (whose measured phonon we took from memory), and holes, edges of d or f bands and compounds of Pb, Bi or Po weren't tested."}, "notes": ["Masses are in electron masses, at the polar phonons' energy from each band edge, and α is the Fröhlich coupling. The model leaves out short-range forces, which can trap a carrier whatever its α.", "Here k is in the reciprocal vectors of the cell that is given.", "The remaining notes are on the crystal's structure and ground state.", "The gap in r²SCAN is typically 20 to 30% too narrow, by our tests."], "structure": {"cell": {"a": 5.769, "b": 10.009, "c": 5.758, "beta": 109.37}, "sites": [["Ca", "2a", 0, 0, 0], ["Ca", "4g", 0, 0.3361, 0], ["Ca", "4h", 0, 0.1672, 0.5], ["Zn", "2d", 0, 0.5, 0.5], ["O", "4i", 0.2589, 0, 0.7417], ["O", "8j", 0.2444, 0.3381, 0.7465]], "relaxed_in": "r²SCAN", "starting_structure": "a calculated one from the Alexandria database"}, "values": {"electron_frohlich_coupling": 2.73, "electron_polaron_binding_meV": 145, "electron_polaron_mass_m_e": 0.75, "hole_frohlich_coupling": null, "hole_polaron_binding_meV": null, "hole_polaron_mass_m_e": null, "mean_longitudinal_polar_phonon_meV": 51}, "ground_state": {"method": "r²SCAN", "program": "dft", "energy_above_hull_meV_per_atom": 58, "magnetic_order": "none"}, "notes_on_the_results": {"notes": ["ε∞ is 3.74 and ε₀ is 45.0, and 1/ε∞ − 1/ε₀, as a mean over directions, is 0.243. The longitudinal polar modes that screen most lie between 14 and 71 meV. One mean stands for them only roughly.", "Electrons, at Γ: the conductivity mass is 0.43, and α uses ⟨√m⟩² = 0.43. Summed over the polar modes, α is 2.73, and with a mean phonon of 51 meV the length √(ħ/2mω) is 13.2 Å. The polaron is bound by 145 meV, and its mass is 0.75.", "Holes, at Γ: the conductivity mass is 4.0, and α uses ⟨√m⟩² = 3.7, over 3 bands. Summed over the polar modes, α is 7.98, and with a mean phonon of 51 meV the length √(ħ/2mω) is 4.5 Å. The polaron is bound by 496 meV, and its mass is 150. The bands' mixing, which is left out, would make the polaron heavier. By direction and band, the masses run from about 0.51 to 14 or more, so one mass stands for them only roughly. The polaron's binding and mass are unsure, since so strongly coupled a carrier may well trap itself and hop, which a large polaron's model doesn't describe. None of these numbers for the holes counts as a value, since in r²SCAN another valley at the zone-boundary point k = (0, 0, 0.5), or a flat stretch of the band, lies within 0.05 eV of their edge, and the model leaves that out."]}, "run_times": {"this_property": ["r²SCAN DFPT Γ-point phonons, permittivity and Born charges with their ground state (12 atoms, 4×4×4 k-mesh, further k-points of its own for the field's response): 31 s on 16 vCPUs (AMD EPYC).", "r²SCAN single point with band energies (12 atoms, 4×4×4 k-mesh, bands at 105 k-points): 12 s on 16 vCPUs (AMD EPYC).", "r²SCAN single point with band energies, 3 runs (12 atoms, 4×4×4 k-mesh): from 15 s (bands at 39 k-points) to 21 s (bands at 52 k-points) on 4 vCPUs (AMD EPYC), summing to 56 s.", "Together these used 15 vCPU-minutes."]}}